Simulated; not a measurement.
{"formula": "SrCaZn2In2", "space_group": "P-3m1", "property": "electric field gradients and quadrupole couplings", "method": {"name": "r²SCAN", "program": "dft", "known_error": "In our tests on 74 crystals, 83 quadrupole couplings of various elements lay typically 10% from the measured ones, and within 25% four times in five, though small ones can be far off."}, "notes": ["The gradients are for atoms at rest. Vzz is the tensor's principal value of largest size. A coupling is the size of eQVzz/h, for the isotope's tabulated quadrupole moment Q (Stone, IAEA, INDC(NDS)-0833, 2021).", "Spin–orbit coupling is left out, which can move the gradients at and beside In. In our tests it moved some heavy elements' by next to nothing, and Bi's in Bi₂Se₃ by over half."], "caution": "Some of these results are doubtful; see the notes after them.", "values": {"sites": {"Sr": {"Vzz_1e21_V_per_m2": -1.58, "asymmetry": 0.0, "isotope": "87Sr", "quadrupole_coupling_size_MHz": 11.6, "highest_NQR_line_MHz": 1.94}, "Ca": {"Vzz_1e21_V_per_m2": 0.94, "asymmetry": 0.0, "isotope": "43Ca", "quadrupole_coupling_size_MHz": 0.925, "highest_NQR_line_MHz": 0.198}, "Zn": {"Vzz_1e21_V_per_m2": 5.84, "asymmetry": 0.0, "isotope": "67Zn", "quadrupole_coupling_size_MHz": 17.2, "highest_NQR_line_MHz": 5.17}, "In": {"Vzz_1e21_V_per_m2": 15.5, "asymmetry": 0.0, "Vzz_axis": "along c", "isotope": "115In", "quadrupole_coupling_size_MHz": 290, "highest_NQR_line_MHz": 48.3}}}, "structure": {"cell": {"a": 4.763, "c": 7.797}, "sites": [["Sr", "1a", 0, 0, 0], ["Ca", "1b", 0, 0, 0.5], ["Zn", "2d", "1/3", "2/3", 0.2944], ["In", "2d", "1/3", "2/3", 0.7136]], "relaxed_in": "r²SCAN", "starting_structure": "a calculated one from the Alexandria database"}, "ground_state": {"method": "r²SCAN", "program": "dft", "energy_above_hull_meV_per_atom": 9, "magnetic_order": "none"}, "notes_on_the_results": {"notes": ["By Löwdin's projections, In's p orbital along the axis of Vzz holds 0.87 electrons, and the two across it 1.05 each on average. These counts move charge from anions to cations, so they compare only between sites with like neighbours, and to about 0.03 electron. In our tests an imbalance of under 0.2 electron followed the gradient poorly.", "At Sr, Ca and Zn, a coarser mesh of k-points may change the gradient by up to a quarter, or by 0.04 × 10²¹ V/m² where it is small."]}, "run_times": {"this_property": ["r²SCAN single point with electric field gradients (6 atoms, 3,179 k-points): 12 s on 16 vCPUs (AMD EPYC).", "r²SCAN single point with electric field gradients (6 atoms, 1,536 k-points): 17 s on 4 vCPUs (AMD EPYC).", "r²SCAN single point (6 atoms, 756 k-points): 15 s on 4 vCPUs (AMD EPYC).", "Together these used 5.3 vCPU-minutes."]}}